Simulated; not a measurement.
{"formula": "C10H22Cl4Se2Sn", "space_group": "C2/c", "property": "orbital make-up of the electronic states", "method": {"name": "r²SCAN+rVV10, with Löwdin's projections of the states", "program": "our DFT code", "known_error": "In our tests on 61 crystals, our DFT code and VASP agreed within 0.05 eV on a centre and 1 point on a share nine times in ten, but another choice of orbitals often changes a share by 10 to 60% of itself, and typically moves a centre by 0.1 eV, or by 0.3 for an early metal's d and 0.7 for a metal's p."}, "notes": ["Our DFT code projects the states on free atoms' orbitals, made orthogonal by Löwdin's method, and our own script averages over energy, so counts and shares are approximate.", "A shell's centre is the mean energy of the middle 80% of its filled states, over all its element's atoms, and its marks are the means around their 10% and 90% points. Its count includes its share of the bonds, so a formally empty shell has one too.", "Energies are from the valence-band top, and states are counted down to −12 eV, or −17 for Sn 5s, Sn 5p, C 2p, Se 4p and Cl 3p. A shell may have gaps between its marks, so its centre is a mean and needn't be a level. Weight in a distant band can pull a mark far out, and the centre too.", "The shares of the highest filled and the lowest empty state are means over any states that are degenerate with them. Those within 0.3 eV can differ, since a flatter band nearby can outweigh that state.", "The rest of the states lies in shells that aren't named, such as most elements' outer s, or in no orbital, as between the atoms.", "These states are calculated without spin–orbit coupling, which would split Se 4p and Sn 5p.", "The remaining notes are on the crystal's structure and ground state.", "In a crystal of molecules, the gap in r²SCAN+rVV10 was typically 35 to 45% narrower than by G₀W₀ in our tests."], "values": {"filled_shells": {"Sn 5s": {"electrons_per_atom": 1.1, "centre_eV": -7.48, "lower_mark_eV": -14.4, "upper_mark_eV": -4.9}, "Sn 5p": {"electrons_per_atom": 1.9, "centre_eV": null, "lower_mark_eV": null, "upper_mark_eV": -2.1}, "C 2p": {"electrons_per_atom": 3.3, "centre_eV": null, "lower_mark_eV": null, "upper_mark_eV": -1.4}, "H 1s": {"electrons_per_atom": 0.7, "centre_eV": -4.21, "lower_mark_eV": -9.4, "upper_mark_eV": -1.3}, "Se 4p": {"electrons_per_atom": 3.9, "centre_eV": null, "lower_mark_eV": null, "upper_mark_eV": -0.1}, "Cl 3p": {"electrons_per_atom": 5.5, "centre_eV": -1.35, "lower_mark_eV": -3.4, "upper_mark_eV": -0.5}}, "shares_within_0.3_eV_of_the_valence_band_top_percent": {"Se 4p": 56, "Cl 3p": 27, "C 2p": 8, "H 1s": 6, "Sn 5p": 1, "the rest": 2}, "shares_within_0.3_eV_of_the_conduction_band_bottom_percent": {"Sn 5s": 39, "Cl 3p": 30, "Se 4p": 22, "H 1s": 2, "C 2p": 1, "the rest": 6}, "shares_of_the_highest_filled_state_percent": {"Se 4p": 64, "Cl 3p": 20, "C 2p": 8, "H 1s": 6, "Sn 5p": 1, "the rest": 2}, "shares_of_the_lowest_empty_state_percent": {"Sn 5s": 40, "Cl 3p": 30, "Se 4p": 22, "H 1s": 2, "C 2p": 1, "the rest": 6}}, "structure": {"cell": {"a": 9.131, "b": 11.59, "c": 16.874, "beta": 101.06}, "sites": [["Sn", "4e", 0, 0.0622, 0.25], ["C", "8f", 0.0345, 0.2374, 0.7945], ["C", "8f", 0.1524, 0.4019, 0.9864], ["C", "8f", 0.1816, 0.4583, 0.3767], ["C", "8f", 0.232, 0.4902, 0.4653], ["C", "8f", 0.2383, 0.1435, 0.6519], ["H", "8f", -0.0004, 0.3154, 0.822], ["H", "8f", 0.0313, 0.4111, 0.9683], ["H", "8f", 0.0627, 0.4359, 0.3654], ["H", "8f", 0.1561, 0.2349, 0.8059], ["H", "8f", 0.1472, 0.0056, 0.0214], ["H", "8f", 0.1772, 0.3842, 0.0511], ["H", "8f", 0.1864, 0.3268, 0.9552], ["H", "8f", 0.1919, 0.4668, 0.8389], ["H", "8f", 0.2124, 0.4177, 0.5036], ["H", "8f", 0.2185, 0.336, 0.285], ["H", "8f", 0.2578, 0.2793, 0.3847], ["Se", "8f", 0.0234, 0.1105, 0.6414], ["Cl", "8f", 0.0537, 0.1989, 0.1519], ["Cl", "8f", 0.2365, 0.4557, 0.6848]], "relaxed_in": "r²SCAN+rVV10", "starting_structure": "a measured one from the Crystallography Open Database"}, "ground_state": {"method": "r²SCAN+rVV10", "program": "our DFT code", "energy_above_hull_meV_per_atom": 32, "magnetic_order": "none"}, "notes_on_the_results": {"notes": ["Part of Sn 5p lies far down, among the s bands, which pull its lower mark down to −14.0 eV, and can pull its centre too, which comes out at −6.04 eV, so neither is given as a value.", "Part of C 2p lies far down, among the s bands, which pull its lower mark down to −8.5 eV, and can pull its centre too, which comes out at −3.82 eV, so neither is given as a value.", "Part of Se 4p lies far down, among the s bands, which pull its lower mark down to −7.3 eV, and can pull its centre too, which comes out at −2.20 eV, so neither is given as a value."]}, "run_times": {"this_property": ["Our DFT code, r²SCAN+rVV10 single point with density of states (78 atoms, 48 k-points, 256-point k-mesh for the density of states): 4.0 min on 16 vCPUs (Intel Xeon)."]}}